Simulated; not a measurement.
{"formula": "TaPd5P", "space_group": "P4/mmm", "property": "orbital make-up of the electronic states", "method": {"name": "r²SCAN, with Löwdin's projections of the states", "program": "our DFT code", "known_error": "In our tests on 61 crystals, our DFT code and VASP agreed within 0.05 eV on a centre and 1 point on a share nine times in ten, but another choice of orbitals often changes a share by 10 to 60% of itself, and typically moves a centre by 0.1 eV, or by 0.3 for an early metal's d and 0.7 for a metal's p."}, "notes": ["Our DFT code projects the states on free atoms' orbitals, made orthogonal by Löwdin's method, and our own script averages over energy, so counts and shares are approximate.", "A shell's centre is the mean energy of the middle 80% of its filled states, over all its element's atoms, and its marks are the means around their 10% and 90% points. Its count includes its share of the bonds, so a formally empty shell has one too.", "Energies are from the Fermi level, and states are counted down to −12 eV, or −17 for Ta 5d and P 3p. A shell may have gaps between its marks, so its centre is a mean and needn't be a level. Weight in a distant band can pull a mark far out, and the centre too.", "Densities of states are of both spins, and are converged to about 5%, except beside narrow peaks and in dips. Those at the Fermi level are averaged over about 0.1 eV, so beside a steep edge they take in its tail.", "The rest of the states lies in shells that aren't named, such as most elements' outer s, or in no orbital, as between the atoms. Most metals' empty p shells aren't projected on, so their neighbours' counts and shares take in part of that weight.", "These states are calculated without spin–orbit coupling, which would split Ta 5d."], "structure": {"cell": {"a": 3.964, "c": 6.798}, "sites": [["Ta", "1a", 0, 0, 0], ["Pd", "1c", 0.5, 0.5, 0], ["Pd", "4i", 0, 0.5, 0.2869], ["P", "1d", 0.5, 0.5, 0.5]], "relaxed_in": "r²SCAN", "starting_structure": "a calculated one from the Alexandria database"}, "values": {"filled_shells": {"Ta 5d": {"electrons_per_atom": 3.6, "centre_eV": -3.83, "lower_mark_eV": -6.0, "upper_mark_eV": -0.6}, "Pd 4d": {"electrons_per_atom": 9.2, "centre_eV": -4.12, "lower_mark_eV": -6.1, "upper_mark_eV": -2.2}, "P 3p": {"electrons_per_atom": 3.6, "centre_eV": -5.34, "lower_mark_eV": -7.3, "upper_mark_eV": -1.1}}, "states_at_the_fermi_level_per_eV_per_atom": 0.59, "mean_states_per_eV_per_atom_in_ranges_from_the_fermi_level": {"−1.5 to 0 eV": 0.28, "−0.3 to 0 eV": 0.5, "0 to 0.3 eV": 0.63, "0 to 1.5 eV": 0.81}, "shares_at_the_fermi_level_percent": {"Ta 5d": 37, "Pd 4d": 34, "P 3p": 11, "the rest": 18}, "states_at_the_fermi_level_per_eV_per_atom_of_its_element": {"Ta 5d": 1.51, "Pd 4d": 0.28, "P 3p": 0.46}}, "ground_state": {"method": "r²SCAN", "program": "our DFT code", "energy_above_hull_meV_per_atom": 68, "magnetic_order": "none"}, "notes_on_the_results": {"notes": ["Within 1.5 eV of the Fermi level the density of states, per eV and atom and averaged over about 0.1 eV, is highest (1.41) at +0.50 eV. It stays above half of that from +0.28 to +0.72 eV. Within 1.5 eV of the Fermi level it is lowest (0.11) at −0.90 eV."]}, "run_times": {"this_property": ["Our DFT code, r²SCAN single point with density of states (7 atoms, 486 k-points, 2,890-point k-mesh for the density of states): 81 s on 4 vCPUs (Intel Xeon)."]}}